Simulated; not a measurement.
{"formula": "Ba2Sr3Ca5", "space_group": "C2/c", "property": "electric field gradients and quadrupole couplings", "method": {"name": "r²SCAN", "program": "dft", "known_error": "In our tests on 74 crystals, none a known magnet or with a U, 83 quadrupole couplings lay typically 10% from the measured ones, but small ones can be far off, and in four salts with nearly degenerate d orbitals Fe's Mössbauer splittings were mostly 1.6 to 3 times too large."}, "notes": ["The gradients are for atoms at rest. Vzz is the tensor's principal value of largest size. A coupling is the size of eQVzz/h, for the isotope's tabulated quadrupole moment Q (Stone, IAEA, INDC(NDS)-0833, 2021). A site's number counts its element's sites in the structure's order."], "caution": "Some of these results are doubtful; see the notes after them.", "structure": {"cell": {"a": 17.373, "b": 11.449, "c": 13.128, "beta": 126.95}, "sites": [["Ba", "8f", 0.1631, 0.2462, 0.0804], ["Sr", "4e", 0, 0.2433, 0.25], ["Sr", "8f", 0.0871, 0.0713, 0.6937], ["Ca", "4e", 0, 0.5874, 0.25], ["Ca", "8f", 0.1232, 0.4041, 0.5888], ["Ca", "8f", 0.2405, 0.0905, 0.5589]], "relaxed_in": "r²SCAN", "starting_structure": "a calculated one from the Alexandria database"}, "values": {"sites": {"Ba": {"Vzz_1e21_V_per_m2": 3.63, "asymmetry": 0.77, "isotope": "137Ba", "quadrupole_coupling_size_MHz": 20.7, "highest_NQR_line_MHz": 11.3}, "Sr1": {"Vzz_1e21_V_per_m2": null}, "Sr2": {"Vzz_1e21_V_per_m2": null}, "Ca1": {"Vzz_1e21_V_per_m2": null}, "Ca2": {"Vzz_1e21_V_per_m2": null}, "Ca3": {"Vzz_1e21_V_per_m2": null}}}, "ground_state": {"method": "r²SCAN", "program": "dft", "energy_above_hull_meV_per_atom": 42, "magnetic_order": "ferromagnetic", "kind_of_order_is_decided_in_this_method": false}, "notes_on_the_results": {"notes": ["In 10²¹ V/m², Vzz comes out as +1.09 (asymmetry 0.45) at Sr1, +2.34 (asymmetry 0.60) at Sr2, −0.66 (asymmetry 0.69) at Ca1, −0.6 (asymmetry 0.23) at Ca2 and +0.59 (asymmetry 0.99) at Ca3. That isn't given as a value, since it changes much with the k-points.", "At Ba, a coarser mesh of k-points changes the gradient by 17%.", "The gradients are those of the magnetic state, whose order, uneven filling of the orbitals or slight distortion can give a site a gradient or an asymmetry that the structure's symmetry forbids. Where it makes a site's atoms differ, the largest is given. Vzz runs from +3.15 to +3.63 at Ba, from −0.33 to +1.09 at Sr1, from +2.02 to +2.34 at Sr2, from −0.66 to +0.59 at Ca1, from −0.60 to +0.43 at Ca2 and from −0.51 to +0.59 at Ca3. An NQR line leaves out the hyperfine field of that order, which would split it.", "Where the asymmetry is near 1, Vzz's sign and axis say little.", "The remaining notes are on the crystal's structure and ground state.", "The magnetic order is undecided, since a rougher run with opposed spins, which are slight within the atomic spheres, ended near or below parallel spins and wasn't followed up. DFT often gives a metal weak moments that the real one lacks, so this one's may not be real.", "A distortion to a lower symmetry shifts atoms by up to 0.02 Å, which is averaged out in the structure that is given."]}, "run_times": {"this_property": ["r²SCAN single point with electric field gradients (20 atoms, 180 k-points, spin-polarised): 42 min on 32 vCPUs (AMD EPYC).", "r²SCAN single point with electric field gradients (20 atoms, 100 k-points, spin-polarised): 21 min on 16 vCPUs (Intel Xeon).", "Together these used 28 vCPU-hours."]}}